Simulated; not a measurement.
{"formula": "TiVGa2", "space_group": "P4/mmm", "property": "orbital make-up of the electronic states", "method": {"name": "r²SCAN, with Löwdin's projections of the states", "program": "our DFT code", "known_error": "In our tests on 61 crystals, our DFT code and VASP agreed within 0.05 eV on a centre and 1 point on a share nine times in ten, but another choice of orbitals often changes a share by 10 to 60% of itself, and typically moves a centre by 0.1 eV, or by 0.3 for an early metal's d and 0.7 for a metal's p."}, "notes": ["Our DFT code projects the states on free atoms' orbitals, made orthogonal by Löwdin's method, and our own script averages over energy, so counts and shares are approximate.", "A shell's centre is the mean energy of the middle 80% of its filled states, over all its element's atoms, and its marks are the means around their 10% and 90% points. Its count includes its share of the bonds, so a formally empty shell has one too.", "Energies are from the Fermi level, and states are counted down to −17 eV. A shell may have gaps between its marks, so its centre is a mean and needn't be a level. Weight in a distant band can pull a mark far out, and the centre too.", "Densities of states are of both spins, and are converged to about 5%, except beside narrow peaks and in dips. Those at the Fermi level are averaged over about 0.1 eV, so beside a steep edge they take in its tail.", "The rest of the states lies in shells that aren't named, such as most elements' outer s, or in no orbital, as between the atoms. Most metals' empty p shells aren't projected on, so their neighbours' counts and shares take in part of that weight."], "caution": "The crystal's structure or ground state is in some doubt; see the notes after the results.", "structure": {"cell": {"a": 2.749, "c": 7.869}, "sites": [["Ti", "1a", 0, 0, 0], ["V", "1b", 0, 0, 0.5], ["Ga", "2h", 0.5, 0.5, 0.2553]], "relaxed_in": "r²SCAN", "starting_structure": "a calculated one from the Alexandria database"}, "values": {"filled_shells": {"Ti 3d": {"electrons_per_atom": 3.0, "centre_eV": -1.55, "lower_mark_eV": -4.6, "upper_mark_eV": -0.3}, "V 3d": {"electrons_per_atom": 3.9, "centre_eV": -1.93, "lower_mark_eV": -4.3, "upper_mark_eV": -0.6}, "Ga 4s": {"electrons_per_atom": 1.1, "centre_eV": -7.29, "lower_mark_eV": -10.0, "upper_mark_eV": -3.6}, "Ga 4p": {"electrons_per_atom": 2.4, "centre_eV": -3.64, "lower_mark_eV": -8.1, "upper_mark_eV": -1.3}}, "states_at_the_fermi_level_per_eV_per_atom": 0.47, "mean_states_per_eV_per_atom_in_ranges_from_the_fermi_level": {"−1.5 to 0 eV": 0.63, "−0.3 to 0 eV": 0.46, "0 to 0.3 eV": 0.54, "0 to 1.5 eV": 0.84}, "shares_at_the_fermi_level_percent": {"Ti 3d": 46, "V 3d": 36, "Ga 4p": 12, "Ga 4s": 1, "the rest": 5}, "states_at_the_fermi_level_per_eV_per_atom_of_its_element": {"Ti 3d": 0.85, "V 3d": 0.67, "Ga 4s": 0.01, "Ga 4p": 0.12}}, "ground_state": {"method": "r²SCAN", "program": "our DFT code", "energy_above_hull_meV_per_atom": 17, "magnetic_order": "antiferromagnetic"}, "notes_on_the_results": {"notes": ["Within 1.5 eV of the Fermi level the density of states, per eV and atom and averaged over about 0.1 eV, is highest (1.41) at +1.25 eV. Within 1.5 eV of the Fermi level it is lowest (0.44) at −0.10 eV.", "The remaining notes are on the crystal's structure and ground state.", "Another structure of this formula, one from Alexandria in space group P4/mmm too but with its atoms arranged differently, lies 14 meV per atom below the crystal.", "Only some starts reach its moments, and DFT often gives such a metal moments that the real one lacks, so this one's may not be real."]}, "run_times": {"this_property": ["Our DFT code, r²SCAN single point with density of states (8 atoms, 405 k-points, 2,601-point k-mesh for the density of states, spin-polarised): 20 s on 16 vCPUs (Intel Xeon)."]}}